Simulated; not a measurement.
{"formula": "KCu2TcBr8", "space_group": "P-1", "property": "magnetic ground state among collinear orders", "method": {"name": "r²SCAN+U+rVV10 (U = 3 eV on Cu)", "program": "dft", "known_error": "It can choose the wrong order, or give one to a crystal that really has none, and on three antiferromagnets of divalent Cu in our tests, r²SCAN with a U made the strongest coupling 1.3 to 1.9 times the measured one. Its competing phases and elements may have used any of our builds. Put on one zero, their energies agreed within 0.13 meV per atom in nine of ten, but about one magnetic run in fifty ended in another state."}, "notes": ["The moments are spins alone, and a site's is that within a sphere whose radius is about 0.4 of its atom's shortest bond. That holds only a third to three quarters of a 4d or 5d ion's spin.", "A label such as Br2 counts that element's sites, in the structure's order."], "caution": "Some of these results are doubtful; see the notes after them.", "values": {"magnetic_order": "antiferromagnetic", "kind_of_order_is_decided_in_this_method": true, "net_moment_μB_per_formula_unit": 0.0, "site_moments_μB": {"Cu": [0.24, -0.24], "Tc": [2.1, -2.1], "Br2": [0.07, -0.07], "Br4": [0.09, -0.09]}, "list_of_orders": [{"order": "the ground state's order (spins opposed in all of the Tc–Tc pairs at 6.35 Å, all at 6.75 Å and all at 8.62 Å)", "energy_meV_per_magnetic_atom": -44}, {"order": "spins opposed in none of the Tc–Tc pairs at 6.35 Å, all at 6.75 Å and none at 8.62 Å", "energy_meV_per_magnetic_atom": -41}, {"order": "spins opposed in all of the Tc–Tc pairs at 6.35 Å, none at 6.75 Å and all at 8.62 Å", "energy_meV_per_magnetic_atom": -22}, {"order": "parallel spins on Tc with Cu opposed", "energy_meV_per_magnetic_atom": -22}, {"order": "parallel spins", "energy_meV_per_magnetic_atom": 0}]}, "structure": {"cell": {"a": 6.36, "b": 6.722, "c": 8.542, "alpha": 71.74, "beta": 80.64, "gamma": 82.97}, "sites": [["K", "1a", 0, 0, 0], ["Cu", "2i", 0.475, 0.5234, 0.8116], ["Tc", "1g", 0, 0.5, 0.5], ["Br", "2i", 0.0811, 0.5155, 0.7789], ["Br", "2i", 0.1558, 0.8424, 0.3618], ["Br", "2i", 0.3575, 0.2998, 0.4599], ["Br", "2i", 0.5029, 0.7774, 0.9551]], "relaxed_in": "r²SCAN+U+rVV10 (U = 3 eV on Cu)", "starting_structure": "a calculated one from the Alexandria database"}, "ground_state": {"method": "r²SCAN+U+rVV10", "program": "dft", "energy_above_hull_meV_per_atom": 45}, "notes_on_the_results": {"notes": ["By their coarse meshes of k-points, the list's energies can be several meV off.", "Spins are opposed in all of the Tc–Tc pairs at 6.36 Å and in all at 6.72 Å. The spins form alternating (111) layers, 4.7 Å apart.", "This is the lowest state found from 23 collinear starts. The list's distances and energies, per Tc, are from rougher runs with fewer k-points, on the structure relaxed from parallel spins. With the full k-points, and relaxed only where that promised a gain, this state lies 31 meV per Tc below the state whose large Tc spins are parallel. The list leaves out further states, from −37 up.", "The electrons with a U may settle in several states, and this is the lowest that a search found in this cell.", "The crystal has moments on Tc, which has no U, and in our tests on such compounds so narrow a gap in r²SCAN+U+rVV10 was typically a seventh of HSE06's."]}}